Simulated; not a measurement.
{"formula": "Ca2Rh3In", "space_group": "R-3m", "property": "orbital make-up of the electronic states", "method": {"name": "r²SCAN, with Löwdin's projections of the states", "program": "our DFT code", "known_error": "In our tests on 61 crystals, our DFT code and VASP agreed within 0.05 eV on a centre and 1 point on a share nine times in ten, but another choice of orbitals often changes a share by 10 to 60% of itself, and typically moves a centre by 0.1 eV, or by 0.3 for an early metal's d and 0.7 for a metal's p."}, "notes": ["Our DFT code projects the states on free atoms' orbitals, made orthogonal by Löwdin's method, and our own script averages over energy, so counts and shares are approximate.", "A shell's centre is the mean energy of the middle 80% of its filled states, over all its element's atoms, and its marks are the means around their 10% and 90% points. Its count includes its share of the bonds, so a formally empty shell has one too.", "Energies are from the Fermi level, and states are counted down to −12 eV, or −17 for In 5s and In 5p. A shell may have gaps between its marks, so its centre is a mean and needn't be a level. Weight in a distant band can pull a mark far out, and the centre too.", "Densities of states are of both spins, and are converged to about 5%, except beside narrow peaks and in dips. Those at the Fermi level are averaged over about 0.1 eV, so beside a steep edge they take in its tail.", "The rest of the states lies in shells that aren't named, such as most elements' outer s, or in no orbital, as between the atoms. Most metals' empty p shells aren't projected on, so their neighbours' counts and shares take in part of that weight.", "The empty d shell of Ca is projected on for the shares, and not for the counts.", "The d shell of Ca is wide enough to take in part of the neighbours' states, so its weight at the Fermi level can be too high.", "These states are calculated without spin–orbit coupling, which would split In 5p."], "values": {"filled_shells": {"Rh 4d": {"electrons_per_atom": 8.6, "centre_eV": -1.93, "lower_mark_eV": -3.4, "upper_mark_eV": -0.5}, "In 5s": {"electrons_per_atom": 1.3, "centre_eV": -6.38, "lower_mark_eV": -7.3, "upper_mark_eV": -2.5}, "In 5p": {"electrons_per_atom": 2.4, "centre_eV": -2.78, "lower_mark_eV": -4.2, "upper_mark_eV": -0.7}}, "states_at_the_fermi_level_per_eV_per_atom": 0.52, "mean_states_per_eV_per_atom_in_ranges_from_the_fermi_level": {"−1.5 to 0 eV": 1.17, "−0.3 to 0 eV": 0.7, "0 to 0.3 eV": 0.53, "0 to 1.5 eV": 0.49}, "shares_at_the_fermi_level_percent": {"Rh 4d": 68, "In 5p": 11, "Ca 3d": 9, "In 5s": 2, "the rest": 10}, "states_at_the_fermi_level_per_eV_per_atom_of_its_element": {"Ca 3d": 0.14, "Rh 4d": 0.7, "In 5s": 0.056, "In 5p": 0.35}}, "structure": {"cell": {"a": 5.566, "c": 12.832}, "sites": [["Ca", "6c", 0, 0, 0.3759], ["Rh", "9d", 0.5, 0, 0.5], ["In", "3a", 0, 0, 0]], "relaxed_in": "r²SCAN", "starting_structure": "a calculated one from the Alexandria database"}, "ground_state": {"method": "r²SCAN", "program": "our DFT code", "energy_above_hull_meV_per_atom": 9, "magnetic_order": "none"}, "notes_on_the_results": {"notes": ["Within 1.5 eV of the Fermi level the density of states, per eV and atom and averaged over about 0.1 eV, is highest (1.58) at −0.60 eV. Within 1.5 eV of the Fermi level it is lowest (0.40) at +1.15 eV."]}, "run_times": {"this_property": ["Our DFT code, r²SCAN single point with density of states, 2 runs (6 atoms, 8×8×8 k-mesh, 15×15×15 k-mesh for the density of states): 9 to 15 s each on 16 vCPUs (AMD EPYC).", "Of these, the runs added for the analysis of the shells (methods run: r²SCAN) used 2.4 vCPU-minutes.", "Of these, the runs added for the analysis of the Fermi level (methods run: r²SCAN) used 4.0 vCPU-minutes.", "A calculation may also rest on runs that weren't added for it."]}}